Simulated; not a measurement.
{"formula": "Ba2Pd6GaSn", "space_group": "C2/m", "property": "optical response and colour of a metal", "method": {"name": "r²SCAN", "program": "dft", "known_error": "In our tests on 21 metals, its reflectance near 633 nm missed the measured one by 4 percentage points in the median, but by 19 to 28 in copper, TiN and AuAl₂, and in an earlier test by 38 in VN."}, "notes": ["The spectrum is that of independent particles, without local fields or spin–orbit coupling. The free electrons' damping isn't calculated, but taken as 0.1 eV. The transitions between bands are smeared by 0.1 eV, and their lifetimes, which would smooth peaks and dips, are left out.", "A reflectance is a flat surface's at normal incidence, and the colour is that of its mirror reflection in daylight. They and ε are means over polarisations. The film is free-standing and has that mean ε, and the sunlight is AM1.5G. The sphere is far smaller than the wavelength, and a value for a range is a mean over photon energy.", "The lowest plasmon is taken as the first energy at which ε₁ rises through zero with an ε₂ under 2, or under 5 if that zero is sharp. The strongest peak of energy loss can lie far higher. Over 8 eV ε₁ often grazes zero, so the plasmon can be many eV wide, and another zero could have counted. Its energy hasn't been tested against measurement."], "structure": {"cell": {"a": 12.45, "b": 5.736, "c": 8.521, "beta": 131.06}, "sites": [["Ba", "4i", 0.2555, 0, 0.7073], ["Pd", "4i", 0.2466, 0, 0.1124], ["Pd", "8j", 0.0273, 0.2443, 0.782], ["Ga", "2a", 0, 0, 0], ["Sn", "2d", 0, 0.5, 0.5]], "relaxed_in": "r²SCAN", "starting_structure": "a calculated one from the Alexandria database"}, "values": {"unscreened_plasma_energy_of_free_electrons_eV": 3.1, "least_unscreened_plasma_energy_over_polarisations_eV": 2.69, "polarisation_of_plasmon_and_onset": "in the direction in which the crystal conducts best", "lowest_plasmon_eV": 10.14, "interband_onset_eV": null, "reflectance_percent": {"450 nm": 55, "550 nm": 52, "633 nm": 50, "650 nm": 49}, "permittivity_at_633_nm": {"ε1": 3.2, "ε2": 18}, "interband_ε2": {"0.5 eV": 39, "0.75 eV": 30, "1 eV": 21, "1.25 eV": 19, "1.5 eV": 18, "2 eV": 18, "3 eV": 9.4, "5 eV": 4.1}, "colour_CIELAB": {"L*": 77, "a*": -1, "b*": -3, "C*": 3}, "sunlight_absorbed_by_an_opaque_piece_percent": 47, "daylight_through_a_10_nm_film_percent": 25, "width_of_hyperbolic_range_eV": 0.0, "absorption_of_a_small_sphere_in_water_um2_per_um3": {"400 to 700 nm": 19, "700 to 1350 nm": 6.7}, "mean_interband_ε2_from_800_to_2500_nm": 24}, "ground_state": {"method": "r²SCAN", "program": "dft", "energy_above_hull_meV_per_atom": 45, "magnetic_order": "none"}, "notes_on_the_results": {"notes": ["The free electrons' plasma energy is 3.10 eV (3.4 nearly perpendicular to the ab plane, 3.2 along b and 2.7 at 3° from a). The plasmon is given for light polarised in the direction in which the crystal conducts best. That polarisation's ε₁ first rises through zero at 1.27 eV, but with an ε₂ of 19 that is too damped to count as a plasmon. The lowest zero that is sharp, or has little loss, is the plasmon at 10.14 eV.", "For light polarised in the direction in which the crystal conducts best, the ε₂ of the transitions between bands is already over 1 at 0.3 eV, the lowest energy that is looked at, so no onset is given. A clear window, in which it stays under 1 just above the plasmon, is looked for only where the plasmon lies under 5 eV.", "At 633 nm, depending on the polarisation, the reflectance runs from 49 to 51%, a contrast of 2 points.", "The absorption of a small sphere of it in water has no strong, clear peak between 0.5 and 5 eV, but rises to 88 μm² per μm³ by 5 eV. The sphere's plasmon needs ε₁ near −3.5 and a small ε₂.", "From 5.39 eV to 7.18 eV, ε₁ is negative for one polarisation and positive for another, and that is the widest of several such stretches. But to count as hyperbolic it has to be larger in size than ε₂ in both, and no such range is 0.05 eV wide. Within that stretch it comes nearest at 6.05 eV, where ε is −0.94 + 3.9i along c and 0.87 + 3.7i along b."]}, "run_times": {"this_property": ["r²SCAN single point with independent-particle optics (10 atoms, 288 k-points, 144-point k-mesh for the optics, 184 bands, k·p interpolation between the k-points): 43 s on 16 vCPUs (AMD EPYC)."]}}